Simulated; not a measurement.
{"formula": "NiRh7", "space_group": "Fm-3m", "property": "Bader charges", "method": {"name": "r²SCAN, with Bader's analysis of the density", "program": "our DFT code", "known_error": "In our tests on over 100 crystals, our DFT code's and VASP's mean charges of an element differed by 0.01 e in the median, and by about 0.3 e at most, in perchlorates, where our DFT code's match a calculation with all the electrons."}, "notes": ["A Bader charge is not an oxidation state: in a salt it's usually smaller, and in an alloy it also counts how the atoms share the space.", "Our own script averages the atoms' charges, and gives any maximum of the density on a bond between two like atoms of a non-metal or metalloid to those atoms.", "Electrons between the atoms, as in an electride, count as an atom's unless the density has a maximum there.", "The remaining notes are on the crystal's structure and ground state.", "r²SCAN can give a metal moments that are too large, or that the real one lacks, and can choose the wrong order."], "values": {"mean_charges_e": {"Ni": 0.33, "Rh": -0.05}, "mean_basin_volumes_Å3": {"Ni": 10.4, "Rh": 13.9}}, "structure": {"cell": {"a": 7.553}, "sites": [["Ni", "4a", 0, 0, 0], ["Rh", "4b", 0.5, 0.5, 0.5], ["Rh", "24d", 0, 0.25, 0.25]], "relaxed_in": "r²SCAN", "starting_structure": "a calculated one from the Alexandria database"}, "ground_state": {"method": "r²SCAN", "program": "our DFT code", "energy_above_hull_meV_per_atom": 18, "magnetic_order": "ferromagnetic"}, "run_times": {"this_property": ["Our DFT code, r²SCAN single point with Bader charges (8 atoms, 9×9×9 k-mesh, spin-polarised): 32 s on 4 vCPUs (AMD EPYC)."]}}